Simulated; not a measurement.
{"film": "amorphous Ga–Zn oxide (Ga:Zn = 1:2)", "defect": "an oxygen vacancy", "method": "Plane-wave PAW DFT in VASP 6.6.1, with the potentials In_d, Ga_d_GW, Zn, O and H, at 450 eV, in a periodic amorphous cell of about 72 metal atoms, made self-consistent at the one k-point (¼, ¼, ¼). Each run begins with a rough one in PBEsol, which in a charged cell gives a BRMIX warning, as it starts from neutral atoms. Every run is a single point at a structure that r²SCAN relaxed in our DFT code, in a cell that a learned potential had quenched. A defect's structure is a minimum from a search about one site. It needn't be the lowest there, nor its charge the stable one. The cell has one defect for about 100 O, and a uniform background cancels any charge. Its O are matched to the perfect film's by the least movement, which also names any vacant site, and a distance from the defect is from the nearest of that site and its H. r²SCAN and LAK are meta-GGAs, and HSE06 is a screened hybrid. A quadrupole coupling, as NMR sees it, is C_Q = eQV_zz/h, where V_zz is the largest principal value in size of the electric field gradient at the nucleus, with the atoms at rest and no spin. η is that tensor's asymmetry, from 0 to 1, and near 1 the sign of C_Q means little. Q is 2.85783 for ²H, −25.58 for ¹⁷O, 772 for ¹¹⁵In, 107 for ⁷¹Ga and 122 for ⁶⁷Zn, in mb (Pyykkö, Mol. Phys. 116, 1328, 2018), the last good to 8%. The cores are frozen, so their polarisation is left out. The atoms described are any H, any hydroxyl's O, the nearest metal to any H on metal and, where electrons are trapped, the nearby metal or pair of metals whose spheres gain most s electrons in r²SCAN. Beside an H, those must also match the metals that hold the electrons in our DFT code. If that leaves no O or no metal, the most changed one is added, which is that within 4 Å whose 1s level the defect moves most, up or down. In, Ga and Zn count as bonded to O within 2.65, 2.35 and 2.5 Å, and to H within 2.45, 2.2 and 2.25, and H to O within 1.3.", "film's_making": "The film is modelled by 7 cubic, periodic and stoichiometric cells of 156 atoms, with no surface and no hydrogen of their own. A learned potential cooled each from a melt, at 30 K/ps from 1,900 to 700 K, at no pressure. Most compositions were cooled more slowly, but those like this one then tend to crystallise. 1 more of this film's cells was dropped for beginning to crystallise. r²SCAN relaxed the cells to zero pressure, though a cube keeps a shear stress of about 1 GPa, and aged them: it put a vacancy (neutral, and +2) or a proton at each O, or a hydride beside each metal atom, relaxed, undid that and relaxed again, and kept any form that was over 0.04 eV lower with no O–O or metal–metal bond. A wider search can still find lower ones. A sputtered or ALD film isn't made so, and its structure may differ.", "known_errors": "Against PySCF's r²SCAN with all electrons in 11 small molecules, the gradients at In, Ga and Zn were on average 10 to 12% too small with the usual potentials, and 2 to 4% with semicore ones, which free the next s and p shells. With either they were about 4% too small at O, and 3% too large at H. In four cells of amorphous InGaZnO₄, semicore potentials raised In's by 10%, Ga's by 9% and Zn's by 4%. No value here is corrected for that. In five defects' cells with the usual potentials, a cutoff of 600 eV or four k-points moved an element's in r²SCAN by under 1% on average. No larger cell was tried, and no second code has repeated a film.", "lab_check": "Against seven measured couplings of Zn, Ga and O in crystalline oxides and hydroxides, r²SCAN's median miss was 20%, which misses our bar of 15%, LAK's 20% and HSE06's 18%. r²SCAN's were 20 to 26% too small at three Ga, 43% at the one Zn, and up to 17% too large at three O. With semicore potentials, which we tried afterwards, its median miss was 18%. We found none at In or H, or in a film.", "series": "Quadrupole couplings: oxygen vacancies in amorphous Ga–Zn oxide (Ga:Zn = 1:2)", "cell": {"name": "cell 1, site 108", "atoms_with_no_defect": "Ga24 Zn48 O84", "side_Å": 12.56, "film's_density_g/cm³": 5.14}, "charge": "0", "metals_about_the_vacant_site_in_the_perfect_film": "GaZn2", "atoms_within_4_Å_of_the_defect_or_described_below,_by_their_numbers_in_this_cell,_xyz_in_Å": "the vacant site: 0.00 0.00 0.00; Ga 6: -1.43 -0.31 -0.19; Zn 24: 0.41 1.39 -0.74; Zn 52: 1.79 -0.78 -0.52; O 154: -2.01 0.72 1.44; O 112: 1.85 0.56 -1.96; O 127: -2.01 -1.96 0.55; O 100: 1.97 2.26 0.26; Ga 22: -0.83 0.59 2.90; O 80: -1.07 -2.25 -2.05; O 131: -0.61 3.15 0.77; O 147: -2.89 0.02 -1.60; O 110: 0.73 1.53 2.89; O 138: 1.89 -2.48 -1.33; O 139: -0.53 -1.26 3.11; O 142: 3.36 -0.35 0.58; O 84: -0.21 2.84 -1.95; O 79: 1.44 -2.76 1.65; Zn 37: -0.57 -3.27 1.28; Ga 12: -2.36 2.49 0.98; O 130: -0.52 0.49 -3.68; Zn 36: -1.76 -0.92 -3.20; Zn 41: 1.10 3.15 1.80; Ga 18: 1.27 0.05 -3.64; Ga 19: 3.55 1.54 0.94", "nuclei": [{"nucleus": "¹⁷O of atom 112", "is": "the most changed O within 4 Å", "neighbours_(and_how_many_O_each_metal_has)": "Ga at 1.85 Å (4 O), Zn at 1.97 Å (3 O), Zn at 2.06 Å (3 O), Zn at 2.09 Å (5 O)", "from_the_defect_Å": 2.75, "in_the_perfect_film": "Ga at 1.84 Å (4 O), Zn at 2.03 Å (5 O), Zn at 2.04 Å (5 O), Zn at 2.04 Å (4 O)", "moved_from_there_Å": 0.08, "in_the_perfect_film_in_r²SCAN": {"C_Q_MHz": 2.0, "η": 0.99}, "C_Q_MHz": {"r²SCAN": 2.69, "LAK": 2.58, "HSE06": -2.76}, "η": {"r²SCAN": 0.96, "LAK": 0.92, "HSE06": 1.0}}, {"nucleus": "⁷¹Ga of atom 6", "is": "a metal with a share of the trapped electrons", "neighbours": "O at 1.90, 2.01 and 2.06 Å; nearest metal Zn at 2.57 Å", "from_the_defect_Å": 1.47, "in_the_perfect_film": "O at 1.81, 1.84, 1.92 and 1.94 Å; nearest metal Zn at 3.01 Å", "moved_from_there_Å": 0.36, "s_electrons_gained_in_r²SCAN": 0.12, "in_the_perfect_film_in_r²SCAN": {"C_Q_MHz": -19.2, "η": 0.85}, "C_Q_MHz": {"r²SCAN": -29.6, "LAK": -30.9, "HSE06": -30.8}, "η": {"r²SCAN": 0.11, "LAK": 0.08, "HSE06": 0.1}}, {"nucleus": "⁶⁷Zn of atom 24", "is": "a metal with a share of the trapped electrons", "neighbours": "O at 1.99, 2.04 and 2.06 Å; nearest metal Ga at 2.57 Å", "from_the_defect_Å": 1.63, "in_the_perfect_film": "O at 1.94, 1.94, 1.99, 2.03 and 2.45 Å; nearest metal Zn at 2.69 Å", "moved_from_there_Å": 0.34, "s_electrons_gained_in_r²SCAN": 0.05, "in_the_perfect_film_in_r²SCAN": {"C_Q_MHz": -13.7, "η": 0.58}, "C_Q_MHz": {"r²SCAN": -8.5, "LAK": -9.5, "HSE06": -9.8}, "η": {"r²SCAN": 0.95, "LAK": 0.86, "HSE06": 0.91}}], "other_atoms_within_4_Å": {"columns": "the atom (and its neighbours), its distance from the defect in Å, C_Q in MHz in the perfect film in r²SCAN, the same here in r²SCAN, LAK and HSE06, and η here in r²SCAN", "rows": ["Zn 52 (3 O, was 4 O) 2.01 17.6 28.4 28.6 28.8 0.45", "O 154 (Ga3) 2.58 4.32 4.48 4.19 4.66 0.48", "O 127 (GaZn3) 2.86 -1.99 -2.21 -2.08 -2.32 0.57", "O 100 (GaZn3) 3.01 -2.40 -2.02 -1.94 -2.12 0.34", "Ga 22 (4 O) 3.08 -10.1 10.7 10.8 11.2 0.64", "O 80 (Zn3) 3.23 3.92 3.65 3.43 3.79 0.25", "O 131 (Ga2Zn, was Ga2Zn2) 3.30 4.31 4.37 4.18 4.51 0.15", "O 147 (Ga2Zn2) 3.31 -3.19 -2.65 -2.50 -2.78 0.73", "O 110 (Ga2Zn) 3.35 6.06 5.64 5.23 5.87 0.31", "O 138 (Zn4) 3.39 2.30 2.31 2.10 2.45 0.09", "O 139 (Ga2Zn) 3.40 -3.31 3.48 3.31 3.59 0.93", "O 142 (GaZn3) 3.43 -2.12 -1.76 -1.64 -1.86 0.89", "O 84 (Ga2Zn) 3.45 4.68 4.49 4.15 4.70 0.93", "O 79 (Zn4) 3.53 5.05 4.70 4.31 4.92 0.24", "Zn 37 (4 O) 3.55 -14.4 -13.7 -14.1 -14.2 0.61", "Ga 12 (4 O) 3.57 11.4 12.3 12.2 12.7 0.76", "O 130 (Ga2Zn) 3.75 5.72 5.47 5.24 5.60 0.28", "Zn 36 (4 O) 3.77 31.4 25.1 25.5 25.4 0.47", "Zn 41 (4 O) 3.79 5.0 3.3 3.3 3.4 0.70", "Ga 18 (4 O) 3.85 9.4 9.6 9.6 10.1 0.48", "Ga 19 (4 O) 3.98 -18.6 -19.9 -19.9 -20.8 0.91"]}, "run_times": ["r²SCAN ground state, with core levels and field gradients, in VASP, 2 runs (155 to 156 atoms): 458 to 595 s each on 16 vCPUs (AMD EPYC).", "LAK ground state, with core levels and field gradients, in VASP (155 atoms): 656 s on 16 vCPUs (AMD EPYC).", "HSE06 ground state, with core levels and field gradients, in VASP (155 atoms): 2,225 s on 16 vCPUs (Intel Xeon)."]}